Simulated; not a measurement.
{"formula": "BiCoSe", "space_group": "P2_13", "property": "orbital make-up of the electronic states", "method": {"name": "r²SCAN, with Löwdin's projections of the states", "program": "our DFT code", "known_error": "In our tests on 61 crystals, our DFT code and VASP agreed within 0.05 eV on a centre and 1 point on a share nine times in ten, but another choice of orbitals often changes a share by 10 to 60% of itself, and typically moves a centre by 0.1 eV, or by 0.3 for an early metal's d and 0.7 for a metal's p."}, "notes": ["Our DFT code projects the states on free atoms' orbitals, made orthogonal by Löwdin's method, and our own script averages over energy, so counts and shares are approximate.", "A shell's centre is the mean energy of the middle 80% of its filled states, over all its element's atoms, and its marks are the means around their 10% and 90% points. Its count includes its share of the bonds, so a formally empty shell has one too.", "Energies are from the valence-band top, and states are counted down to −12 eV, or −17 for Bi 6s, Bi 6p and Se 4p. A shell may have gaps between its marks, so its centre is a mean and needn't be a level. Weight in a distant band can pull a mark far out, and the centre too.", "The shares of the highest filled and the lowest empty state are means over any states that are degenerate with them. Those within 0.3 eV can differ, since a flatter band nearby can outweigh that state.", "The rest of the states lies in shells that aren't named, such as most elements' outer s, or in no orbital, as between the atoms. Most metals' empty p shells aren't projected on, so their neighbours' counts and shares take in part of that weight.", "These states are calculated without spin–orbit coupling, which would split Bi 6p and Se 4p.", "The remaining notes are on the crystal's structure and ground state.", "Without spin–orbit coupling, the gap in r²SCAN of a compound of Pb, Bi or Po can be far wider than the real one, as it is in PbTe and Bi₂Te₃.", "With spin–orbit coupling a gap in r²SCAN is usually too narrow, so it needn't be nearer the real one than the gap without.", "r²SCAN puts the magnetic metals Cr, Fe and Co too low in energy beside many of their compounds, so this crystal's energy above the hull may be too high."], "caution": "The crystal's structure or ground state is in some doubt; see the notes after the results.", "values": {"filled_shells": {"Bi 6s": {"electrons_per_atom": 1.8, "centre_eV": -10.76, "lower_mark_eV": -12.5, "upper_mark_eV": -6.7}, "Bi 6p": {"electrons_per_atom": 3.0, "centre_eV": -3.04, "lower_mark_eV": null, "upper_mark_eV": -0.7}, "Co 3d": {"electrons_per_atom": 7.9, "centre_eV": -1.27, "lower_mark_eV": -3.1, "upper_mark_eV": -0.6}, "Se 4p": {"electrons_per_atom": 4.5, "centre_eV": -3.83, "lower_mark_eV": -6.2, "upper_mark_eV": -1.1}}, "shares_within_0.3_eV_of_the_valence_band_top_percent": {"Co 3d": 46, "Bi 6p": 25, "Se 4p": 23, "Bi 6s": 1, "the rest": 6}, "shares_within_0.3_eV_of_the_conduction_band_bottom_percent": {"Co 3d": 70, "Se 4p": 12, "Bi 6p": 10, "Bi 6s": 4, "the rest": 5}, "shares_of_the_highest_filled_state_percent": {"Co 3d": 34, "Bi 6p": 31, "Se 4p": 28, "the rest": 6}, "shares_of_the_lowest_empty_state_percent": {"Co 3d": 79, "Bi 6p": 7, "Se 4p": 6, "Bi 6s": 3, "the rest": 5}}, "structure": {"cell": {"a": 6.133}, "sites": [["Bi", "4a", 0.3658, 0.3658, 0.3658], ["Co", "4a", 0.0172, 0.0172, 0.0172], ["Se", "4a", 0.6257, 0.6257, 0.6257]], "relaxed_in": "r²SCAN", "starting_structure": "a calculated one from the Alexandria database"}, "ground_state": {"method": "r²SCAN", "program": "our DFT code", "energy_above_hull_meV_per_atom": 115, "magnetic_order": "none"}, "notes_on_the_results": {"notes": ["Part of Bi 6p lies far down, among the s bands, which pull its lower mark down to −7.7 eV, so that isn't given as a value.", "The remaining notes are on the crystal's structure and ground state.", "Learned potentials relaxed some other structures of this formula and put them higher, and DFT didn't calculate them, so one may still be lower."]}, "run_times": {"this_property": ["Our DFT code, r²SCAN single point with density of states (12 atoms, 5×5×5 k-mesh, 9×9×9 k-mesh for the density of states): 37 s on 16 vCPUs (Intel Xeon)."]}}